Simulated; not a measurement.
{"formula": "Y3Co2Ga9", "space_group": "Immm", "property": "magnetic moments under pressure", "method": {"name": "r²SCAN, from cells of slightly less and more volume with the shape and atoms relaxed, at 0 K", "program": "dft", "known_error": "In our tests of r²SCAN on three strongly magnetic metals, the net moment's fall with pressure was within 12% of the measured one in two of them, but three times too small in YFe₂, and in 29 crystals whose d ln m/d ln V was 1 or more, another meta-GGA found no magnetic order in half, and typically differed by a factor of two in the rest."}, "notes": ["The remaining notes are on the crystal's structure and ground state.", "r²SCAN puts the magnetic metals Cr, Fe and Co too low in energy beside many of their compounds, so one that has been made can seem unstable, most of all where that element is among its competing phases.", "r²SCAN can give a metal moments that are too large, or that the real one lacks, and can choose the wrong order."], "values": {"log_moment_slope_with_log_volume": 2.48, "hydrostatic_bulk_modulus_GPa": 95.3}, "structure": {"cell": {"a": 4.164, "b": 9.42, "c": 12.238}, "sites": [["Y", "2a", 0, 0, 0], ["Y", "4i", 0, 0, 0.3042], ["Co", "4h", 0, 0.1797, 0.5], ["Ga", "2d", 0.5, 0, 0.5], ["Ga", "8l", 0, 0.2835, 0.131], ["Ga", "8l", 0, 0.3624, 0.3488]], "relaxed_in": "r²SCAN", "starting_structure": "a calculated one from the Alexandria database"}, "ground_state": {"method": "r²SCAN", "program": "dft", "energy_above_hull_meV_per_atom": 30, "magnetic_order": "antiferromagnetic"}, "notes_on_the_results": {"notes": ["With 2% less and more volume (steps of 0.02 in ln V), and the shape and atoms relaxed, in the same magnetic order, the pressure changes by +2.00 and −1.81 GPa, which is a bulk modulus of 95.3 GPa. Each 1% of volume changes a by 0.27%, b by 0.38% and c by 0.35%.", "The integral of the spin density's size, which is 0.23 μB per atom, changes by −5.04% when squeezed and by +4.87% when stretched, so d ln m/d ln V is 2.48."]}, "run_times": {"this_property": ["r²SCAN relaxation in a fixed cell, 7 runs (28 atoms, 192 k-points, spin-polarised): from 1.8 min (3 steps) to 6.0 min (4 steps) on 16 vCPUs, summing to 26 min."]}}